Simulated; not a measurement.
{"formula": "YAuGe", "space_group": "P6_3mc", "property": "sound speeds, the Debye temperature, and rough estimates of the thermal conductivity", "method": {"name": "Christoffel's equation for sound, starting from the crystal as relaxed in PBE", "program": "dft", "run_in": "PBE", "by_quantity": ["Debye temperature, longitudinal speed of sound, transverse speed of sound: PBE, from the elastic constants"], "in_general": "The elastic constants, from strained cells in the ground state's own method, give the speeds and the Debye temperature. Cahill's model gives the conductivity of a glass, and Slack's formula a rough one for the crystal, with no scattering calculated and the anharmonicity guessed from Poisson's ratio. In our test on 51 measured crystals, with r²SCAN's elastic constants, Slack's was typically off by a factor of 2.6, either way. The ground state's own program gives the stresses. Our own scripts fit the elastic constants to them, and apply the published formulas."}, "structure": {"cell": {"a": 4.471, "c": 7.357}, "sites": [["Y", "2a", 0, 0, 0], ["Au", "2b", "1/3", "2/3", 0.213], ["Ge", "2b", "1/3", "2/3", 0.7928]], "relaxed_in": "PBE", "starting_structure": "a measured one from the Crystallography Open Database"}, "values": {"longitudinal_sound_speed_of_a_polycrystal_in_km/s": 4.05, "shear_sound_speed_of_a_polycrystal_in_km/s": 2.22, "Debye_mean_of_the_sound_speeds_in_km/s": 2.47, "highest_sound_speed_in_any_direction_in_km/s": 4.24, "lowest_sound_speed_in_any_direction_in_km/s": 2.09, "acoustic_impedance_of_a_polycrystal_in_MRayl": 37.9, "Debye_temperature_from_the_elastic_constants_in_K": 265, "least_lattice_thermal_conductivity_at_300_K_by_Cahill's_model_in_W/(m_K)": 0.58, "lattice_thermal_conductivity_at_300_K_by_Slack's_formula_in_W/(m_K)": null}, "notes_on_the_results": {"notes": ["Sound, from the elastic constants by the DFT code's PBE: in a polycrystal 4.05 km/s lengthwise and 2.22 in shear, from a bulk modulus of 92.2 GPa, a shear modulus of 45.9 GPa and a density of 9.35 g/cm³. Its acoustic impedance is 37.9 MRayl.", "The three waves' speeds in km/s are 4.24, 2.40 and 2.09 along a; 3.53, 2.40 and 2.40 along c. Over all directions they range from 2.09 to 4.24.", "Debye temperature: 265 K, from a mean speed of 2.47 km/s, which is over the single crystal's directions and weights the slowest waves most.", "Cahill's model gives 0.58 W/(m K) at 300 K for the conductivity that its lattice would have as a glass, which is roughly the least that it could have.", "In PBE it is a metal, whose electrons carry and scatter heat, so Slack's estimate is left out."]}, "run_times": {"this_calculation": ["PBE relaxation in a fixed cell for the elastic constants, 4 runs (6 atoms, 2,025 k-points): from 11 s (3 steps) to 86 s (6 steps) on 16 vCPUs (AMD EPYC), summing to 2.9 min."]}}